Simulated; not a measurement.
{"formula": "Y3Co2Zn4", "space_group": "C2/m", "property": "electric field gradients and quadrupole couplings", "method": {"name": "r²SCAN", "program": "dft", "known_error": "In our tests on 74 crystals, none a known magnet or with a U, 83 quadrupole couplings lay typically 10% from the measured ones, but small ones can be far off, and in four salts with nearly degenerate d orbitals Fe's Mössbauer splittings were mostly 1.6 to 3 times too large."}, "notes": ["The gradients are for atoms at rest. Vzz is the tensor's principal value of largest size. A coupling is the size of eQVzz/h, for the isotope's tabulated quadrupole moment Q (Stone, IAEA, INDC(NDS)-0833, 2021). A site's number counts its element's sites in the structure's order.", "The gradients are those of the magnetic state, whose order, uneven filling of the orbitals or slight distortion can give a site a gradient or an asymmetry that the structure's symmetry forbids. Where it makes a site's atoms differ, the largest is given. An NQR line leaves out the hyperfine field of that order, which would split it.", "The remaining notes are on the crystal's structure and ground state.", "r²SCAN puts the magnetic metals Cr, Fe and Co too low in energy beside many of their compounds, so one that has been made can seem unstable, most of all where that element is among its competing phases.", "r²SCAN can give a metal moments that are too large, or that the real one lacks, and can choose the wrong order."], "caution": "Some of these results are doubtful; see the notes after them.", "values": {"sites": {"Y1": {"Vzz_1e21_V_per_m2": -5.84, "asymmetry": 0.69}, "Y2": {"Vzz_1e21_V_per_m2": -5.52, "asymmetry": 0.21}, "Co": {"Vzz_1e21_V_per_m2": -4.1, "asymmetry": 0.58, "Vzz_axis": "towards a neighbouring Zn", "isotope": "59Co", "quadrupole_coupling_size_MHz": 41.7, "highest_NQR_line_MHz": 8.61}, "Zn1": {"Vzz_1e21_V_per_m2": 7.25, "asymmetry": 0.18, "isotope": "67Zn", "quadrupole_coupling_size_MHz": 21.4, "highest_NQR_line_MHz": 6.37}, "Zn2": {"Vzz_1e21_V_per_m2": 7.48, "asymmetry": 0.46, "isotope": "67Zn", "quadrupole_coupling_size_MHz": 22.1, "highest_NQR_line_MHz": 6.38}}}, "structure": {"cell": {"a": 10.603, "b": 4.167, "c": 8.398, "beta": 110.76}, "sites": [["Y", "2a", 0, 0, 0], ["Y", "4i", 0.3235, 0, 0.3421], ["Co", "4i", 0.3931, 0, 0.7283], ["Zn", "4i", 0.0495, 0, 0.3832], ["Zn", "4i", 0.2838, 0, 0.9454]], "relaxed_in": "r²SCAN", "starting_structure": "a calculated one from the Alexandria database"}, "ground_state": {"method": "r²SCAN", "program": "dft", "energy_above_hull_meV_per_atom": 116, "magnetic_order": "antiferromagnetic"}, "notes_on_the_results": {"notes": ["By Löwdin's projections, Co's d orbitals hold 7.88 electrons, and dxy + dx²−y² − (dxz + dyz)/2 − dz² is −0.02, with z along the axis of Vzz. These counts move charge from anions to cations, so they compare only between sites with like neighbours, and to about 0.03 electron. A positive imbalance makes Vzz more positive, but uneven p orbitals, which aren't counted, often outweigh it.", "At Y1, Y2, Zn1 and Zn2, a coarser mesh of k-points may change the gradient by up to a quarter, or by 0.04 × 10²¹ V/m² where it is small."]}, "run_times": {"this_property": ["r²SCAN single point with electric field gradients, 2 runs (9 atoms, spin-polarised): 4.0 min (1,152 k-points) and 8.4 min (2,700 k-points) on 16 vCPUs (Intel Xeon).", "r²SCAN single point (9 atoms, 576 k-points, spin-polarised): 3.5 min on 16 vCPUs (Intel Xeon).", "Together these used 4.3 vCPU-hours."]}}